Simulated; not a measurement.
{"material": "perovskite SrTiO₃ with 2 interstitial H and 1 Sr vacancy in 4 formula units, in the lowest arrangement found, stress-free", "wanted": "its permittivity, soft modes and gap, as a capacitor's dielectric", "series": ["perovskite SrTiO₃ with n times 2 interstitial H and 1 Sr vacancy, in the lowest arrangement found, stress-free: the share changes"], "method": "Plane-wave PAW DFT in VASP 6.6.1 (a patched build, r10), at 0 K and without spin, in a neutral periodic cell, Sr₃Ti₄H₂O₁₂. It has a cutoff of 600 eV, mostly the GW potentials, a correction for Pulay stress, and 16 k-points, moved a quarter of a step off Γ. The learned potential PET-MAD relaxed all 108 distinct arrangements of the added and missing atoms. It then searched for distortions from 222 shaken starts, and PBEsol relaxed its lowest 6 minima and went on from the lowest. The arrangements had two searches, of which the second and longer favoured symmetric ones, and replaced the first only if PBEsol put it 3 meV per formula unit lower. Each functional relaxed the atoms and the lattice itself, and went on downhill wherever a vibration at Γ was unstable, alone or with a strain, whose stiffness was taken from the learned potential. So only distortions with this cell's period were tried. Force constants are by central differences: along all 60 directions in PBEsol, and along the soft and polar ones (15 in r²SCAN+rVV10 and 16 in the LDA) in the others, with PBEsol's between the rest. Optical permittivities and Born charges are by perturbation theory, which VASP doesn't have for meta-GGAs. So each permittivity that is labelled r²SCAN+rVV10 has that functional's structure and forces, but PBEsol's optical part and Born charges on that structure. For fields of 1 MV/cm, the atoms are relaxed at fixed strain under the field's forces on their zero-field Born charges, with the symmetry that the field leaves. Gaps are on a finer mesh through Γ. A hybrid's is for the r²SCAN+rVV10 structure, as PBEsol's gap there plus the hybrid's change from it on a coarse mesh. The dielectric-dependent hybrid is PBE0 with its share of exact exchange set to 1 over PBEsol's mean optical permittivity there.", "definitions": "Permittivities are relative and at fixed strain, for one domain with classical ions at 0 K, and have no part from moving walls, hopping defects or carriers. a, b and c are the conventional axes of the ideal perovskite structure, as this cell deforms them. Where it shears them, values along a, b and c are along the three perpendicular directions that lie nearest to them. A mean is a third of the trace. A numerical range is for every force constant being 0.1 eV/Å² stiffer or softer, and a permittivity is given as over a value where a direction that carries a dipole is too flat to resolve. The permittivity between two fields is the change in electric displacement over the change in field, each applied to the relaxed cell. An axis's soft mode is the lowest transverse vibration that gives at least a tenth of the ions' permittivity along it, or else the one that gives most. Where several give about a tenth, a slight change in the forces can change which that is. A negative frequency is an imaginary one. A polar distortion is one that allows a polarisation which the ions on their ideal sites wouldn't, and may be only a dopant's off-centring. Shifts are from the nearest ideal sites, less the anions' mean shift. Their polarisation has no part from the electrons, and includes that of the atoms that move around a dopant or vacancy, which isn't ferroelectricity. Space groups hold within 0.012 Å, and coordinations are Hoppe's effective ones. A cell's framework is the bonds of the cations on Ti's sites, up to 1.3 times each one's mean length. The cell counts as its phase while it keeps most of the ideal framework's bonds, gains few others, and keeps roughly its shape, so it may be tilted, distorted, or rebuilt around a dopant.", "known_errors": ["Against measurements, where the first method is judged by marks that were set beforehand. In these checks alone, a cell with any polar distortion counts as having a 1/ε of 0, since none of the measured crystals is ferroelectric.", "1/ε of titanates and KTaO₃ at room temperature, in r²SCAN+rVV10, PBEsol and the LDA: 5 values are off by a mean 46%, 61% and 32%, or with signs −43%, −61% and −12% (mark 20%). That misses. Scored again afterwards, with each polar cell's own permittivity: 5 values are off by a mean 36%, 42% and 32%, or with signs −33%, −41% and −12%.", "1/ε of rutile, titanates and BaZrO₃ under 50 K, in r²SCAN+rVV10, PBEsol and the LDA: 6 values are off by a mean 32%, 49% and 31%, or with signs −27%, −49% and −2.7% (mark 20%). That misses.", "1/ε between undoped oxides or their axes, in r²SCAN+rVV10, PBEsol and the LDA: 20 changes are off by 23%, 24% and 26% of their mean size (mark 50%); the sign is right in 20, 20 and 20 of 20 (mark 80%). That passes. Scored again afterwards, with each polar cell's own permittivity: 20 changes are off by 24%, 26% and 26% of their mean size; the sign is right in 20, 19 and 20 of 20.", "1/ε with doping or alloying, in rutile, perovskites and MgO, where Al in rutile has only a sign, in r²SCAN+rVV10, PBEsol and the LDA: 7 changes are off by 132%, 122% and 136% of their mean size (mark 50%); the sign is right in 8, 5 and 7 of 10 (mark 80%). That misses. Scored again afterwards, with each polar cell's own permittivity: 7 changes are off by 62%, 72% and 63% of their mean size; the sign is right in 8, 6 and 7 of 10.", "Whether a crystal, alloy or strained film is ferroelectric when cold, in r²SCAN+rVV10, PBEsol and the LDA: it's right in 17, 15 and 17 of 19 (mark 80%). That passes.", "SrTiO₃'s permittivity between ±1 MV/cm at room temperature, from a fit that is probably extrapolated, and which of two directions in rutile a field lowers more, in r²SCAN+rVV10, PBEsol and the LDA: 1 value is off by 39%, 54% and 17%, or with signs 39%, 54% and 17% (mark 30%); the sign is right in 1, 1 and 1 of 1 (mark 100%). That misses.", "Undoped oxides' soft modes at room temperature, in r²SCAN+rVV10, PBEsol and the LDA: 11 values are off by a mean 17%, 27% and 15%, or with signs −14%, −27% and −9% (mark 15%). That misses.", "Undoped oxides' lattice constants at room temperature, in r²SCAN+rVV10, PBEsol and the LDA: 12 values are off by a mean 0.2%, 0.3% and 1.2%, or with signs −0.2%, −0.3% and −1.2% (mark 0.5%). That passes.", "Undoped oxides' optical permittivity, which for the first method is PBEsol's on its structure, in r²SCAN+rVV10, PBEsol and the LDA: 7 values are off by a mean 15%, 16% and 15%, or with signs 15%, 16% and 15% (mark 10%). That misses.", "Undoped oxides' gaps, mostly optical ones, in HSE06, the dielectric-dependent hybrid, r²SCAN+rVV10, PBEsol and the LDA: 18 values are off by a mean 8%, 6%, 29%, 42% and 40%, or with signs −2.6%, 3.0%, −29%, −42% and −40% (mark 10%); 11 changes are off by 38%, 20%, 38%, 48% and 43% of their mean size (mark 50%); the sign is right in 10, 11, 10, 9 and 10 of 11 (mark 80%). That passes.", "Undoped SrTiO₃ is slightly ferroelectric here in r²SCAN+rVV10 and PBEsol, but not in the LDA, so a change that undoes this can raise its permittivity. The real crystal isn't polar even when cold, because of its ions' quantum motion, which is left out here.", "A ferroelectric cell's permittivity is that of one frozen domain. So a dopant or strain that makes it more polar can lower it here, and yet raise it at room temperature, by bringing the Curie point nearer. No such permittivity has a check against measurements.", "A finer k-mesh moved a soft mode's force constant by up to 0.1 eV/Å² in rutile, anatase and SrTiO₃, which is about 3% of a permittivity of 100, and 30% of one of 1,000. Equivalent axes can differ by as much. Four cases were repeated whole on finer meshes, which moved their gaps by under 1%.", "In the first 63 repeats in Quantum ESPRESSO, with other potentials, PBEsol's 1/ε differed by a median 3%. Soft crystals differed more: KTaO₃'s permittivity was about 330 here and 2,500 there, and BaO's 109 and 75.", "A doped cell is one arrangement, and not an average over them. So the arrangement, and the cell's shape, can decide the sign of a change, and of a trend with the share.", "The learned potential slightly favours polar forms. Of the first 135 cells that were searched again from another seed, two ended lower, by 1 and 4 meV per formula unit. "], "doubts": ["Some of these results are doubtful; see the notes after them."], "static_permittivity_along_a_b_c": {"r²SCAN+rVV10": [31.9, 30.3, 108], "PBEsol": [33.6, 33.5, 87.9], "LDA": [33.2, 31.4, 1260]}, "mean_static_permittivity": {"r²SCAN+rVV10": 56.7, "PBEsol": 51.7, "LDA": 440}, "principal_static_permittivities": {"r²SCAN+rVV10": [28.1, 30.3, 112], "PBEsol": [29.4, 33.5, 92.1], "LDA": [31.4, 32.6, 1260]}, "optical_permittivity_along_a_b_c": {"PBEsol on the r²SCAN+rVV10 structure": [5.44, 4.99, 5.89], "PBEsol": [5.45, 5.0, 5.84], "LDA": [5.61, 5.08, 6.21]}, "along c (the most polarisable axis in PBEsol)": {"static_permittivity's_numerical_range": {"r²SCAN+rVV10": [102, 115], "PBEsol": [83.4, 94.3], "LDA": [760, "no upper bound"]}, "permittivity_between_fields_of_±1_MV_per_cm": {"r²SCAN+rVV10": 245, "PBEsol": 259, "LDA": 201}, "polarisation_gained_in_each_field_uC_per_cm2": {"r²SCAN+rVV10": [6.38, 36.81], "PBEsol": [5.66, 40.03], "LDA": [15.71, 19.67]}, "energy_stored_in_each_field_J_per_cm3": {"r²SCAN+rVV10": [2.86, 3.24], "PBEsol": [2.57, 3.3], "LDA": [4.93, 5.32]}}, "soft_mode_along_a_b_c_per_cm": {"r²SCAN+rVV10": [119, 77, 98], "PBEsol": [112, 69, 90], "LDA": [120, 69, 40]}, "its_share_of_the_ions'_permittivity": {"r²SCAN+rVV10": [0.15, 0.12, 0.19], "PBEsol": [0.17, 0.14, 0.14], "LDA": [0.12, 0.14, 0.96]}, "the_cell's_lowest_and_highest_optical_vibration_per_cm": {"PBEsol": [68, 3613]}, "gap_eV": {"r²SCAN+rVV10": 2.52, "PBEsol": 2.17, "LDA": 2.05, "HSE06": 3.7, "dielectric-dependent hybrid": 3.84}, "dielectric-dependent_hybrid's_share_of_exact_exchange": 0.184, "space_group": {"r²SCAN+rVV10": "Cm, with a polar distortion", "PBEsol": "Cm, with a polar distortion", "LDA": "Cm, with a polar distortion"}, "a_b_c_A": {"r²SCAN+rVV10": [3.874, 3.957, 3.873], "PBEsol": [3.87, 3.948, 3.872], "LDA": [3.835, 3.909, 3.822]}, "angles_deg": {"r²SCAN+rVV10": [90.0, 90.1, 90.0], "PBEsol": [90.0, 90.1, 90.0], "LDA": [90.0, 90.0, 90.0]}, "volume_per_formula_unit_A3": {"r²SCAN+rVV10": 59.38, "PBEsol": 59.16, "LDA": 57.3}, "mean_polar_shift_of_Ti_along_a_b_c_A": {"r²SCAN+rVV10": [-0.153, 0.0, 0.068], "PBEsol": [-0.153, 0.0, 0.077], "LDA": [-0.144, 0.0, 0.008]}, "polarisation_of_the_ions'_shifts_by_formal_charges_uC_per_cm2": {"r²SCAN+rVV10": 21.8, "PBEsol": 22.3, "LDA": 19.1}, "mean_angle_at_the_anions_that_join_octahedra_deg": {"r²SCAN+rVV10": 162.1, "PBEsol": 161.6, "LDA": 161.8}, "what_explains_them_in_r²SCAN+rVV10": {"by_element": {"Sr": {"mean_bond_A": 2.672, "shortest_bond_A": 2.498, "coordination": 10.1, "largest_shift_A": 0.19, "mean_PBEsol_born_charge_along_a_b_c_e": [2.49, 2.67, 2.47]}, "Ti": {"mean_bond_A": 1.929, "shortest_bond_A": 1.827, "coordination": 5.2, "largest_shift_A": 0.22, "mean_PBEsol_born_charge_along_a_b_c_e": [6.18, 5.43, 7.02]}, "O": {"largest_shift_A": 0.39, "mean_PBEsol_born_charge_along_a_b_c_e": [-2.75, -2.54, -3.01]}, "H": {"mean_bond_A": 0.967, "shortest_bond_A": 0.967, "coordination": 1.0, "largest_shift_A": 0.87, "mean_PBEsol_born_charge_along_a_b_c_e": [0.38, 0.38, 0.35]}}, "framework's_bonds": {"ideal": 24, "lost": 0, "new": 0}, "valence_edge": {"over_the_mean_potential_at_the_oxygen_cores_eV": 122.61, "elements'_shares": {"O": 0.98}}, "conduction_edge": {"over_the_mean_potential_at_the_oxygen_cores_eV": 125.13, "elements'_shares": {"Ti": 0.93, "O": 0.06}}}, "changes": {"from": "perovskite SrTiO₃, stress-free", "1000 over the mean static permittivity": {"r²SCAN+rVV10": 16.1, "PBEsol": 16.3, "LDA": 0.8, "methods_agree_on_the_sign": "yes"}, "the permittivity between fields of ±1 MV/cm along the most polarisable axis": {"r²SCAN+rVV10": 6.0, "PBEsol": -8.0, "LDA": 6.0, "methods_agree_on_the_sign": "too close to tell"}, "the gap, in eV": {"r²SCAN+rVV10": 0.14, "PBEsol": 0.05, "LDA": 0.07, "HSE06": 0.21, "dielectric-dependent hybrid": 0.42, "methods_agree_on_the_sign": "yes"}}, "wholly_in_r²SCAN+rVV10": {"method": "The same structure and force constants, with r²SCAN+rVV10's own optical permittivity and Born charges, from finite fields on a k-mesh of their own. In tests in PBEsol, such meshes made the optical permittivity 2 to 3% too low.", "static_permittivity_along_a_b_c": [30.8, 29.1, 105], "optical_permittivity_along_a_b_c": [4.95, 4.53, 5.26]}, "r²SCAN+rVV10_structure": {"cell_A": [[3.874, 3.957, -0.002], [3.874, -3.957, -0.002], [0.004, 0.0, -7.746]], "fractional_positions": {"Sr": "0.0026 0.0026 0.4987; 0.9921 0.9921 0.9989; 0.4815 0.4815 0.9972", "Ti": "0.9697 0.5014 0.7387; 0.9712 0.4985 0.2487; 0.5014 0.9697 0.7387; 0.4985 0.9712 0.2487", "O": "0.9741 0.5280 0.5021; 0.0304 0.4742 0.0045; 0.2872 0.2872 0.7168; 0.5280 0.9741 0.5021; 0.2913 0.2913 0.2868; 0.4742 0.0304 0.0045; 0.2238 0.7842 0.7562; 0.2199 0.7887 0.2488; 0.7842 0.2238 0.7562; 0.7311 0.7311 0.7842; 0.7887 0.2199 0.2488; 0.7268 0.7268 0.2188", "H": "0.3860 0.3860 0.6404; 0.3921 0.3921 0.3603"}}, "notes_on_the_results": {"doubts": ["In the LDA a vibration that carries a dipole is so soft that the static permittivity along c (the most polarisable axis in PBEsol) is uncertain by more than 20%.", "The functionals differ more than twofold on the static permittivity along c (the most polarisable axis in PBEsol).", "In r²SCAN+rVV10 and PBEsol a field of 1 MV/cm seems to switch the cell to another polarisation or form, which may even lie slightly lower, so the permittivity between the fields includes that jump, and may not be reversible.", "In r²SCAN+rVV10, PBEsol and the LDA the cell is polar, so its permittivity may be a frozen ferroelectric's, and far from that at room temperature."]}, "run_times": ["a search with the learned potential PET-MAD (21 atoms): 231 s on 16 vCPUs (AMD EPYC).", "a search with the learned potential PET-MAD (21 atoms): 251 s on 32 vCPUs (AMD EPYC).", "PBEsol relaxation in VASP, 7 runs (21 atoms): 193 to 641 s each on 16 vCPUs (AMD EPYC).", "PBEsol forces on displaced atoms in VASP, 5 runs (21 atoms): 611 to 1,089 s each on 16 vCPUs (AMD EPYC).", "r²SCAN+rVV10 relaxation in VASP (21 atoms): 549 s on 16 vCPUs (AMD EPYC).", "PBEsol permittivity and Born charges by perturbation theory in VASP, 2 runs (21 atoms): 544 to 637 s each on 16 vCPUs (AMD EPYC).", "r²SCAN+rVV10 forces on displaced atoms in VASP, 4 runs (21 atoms): 621 to 865 s each on 16 vCPUs (AMD EPYC, Intel Xeon).", "r²SCAN+rVV10 relaxation under constant forces in VASP, 4 runs (21 atoms): 544 to 1,557 s each on 16 vCPUs (AMD EPYC).", "r²SCAN+rVV10 levels on a fine mesh in VASP (21 atoms): 419 s on 16 vCPUs (AMD EPYC).", "PBEsol relaxation under constant forces in VASP, 2 runs (21 atoms): 207 to 645 s each on 16 vCPUs (AMD EPYC).", "PBEsol levels on a fine mesh in VASP, 2 runs (21 atoms): 131 to 227 s each on 16 vCPUs (AMD EPYC).", "LDA relaxation in VASP (21 atoms): 698 s on 16 vCPUs (AMD EPYC).", "LDA forces on displaced atoms in VASP, 3 runs (21 atoms): 156 to 486 s each on 16 vCPUs (AMD EPYC, Intel Xeon).", "LDA permittivity and Born charges by perturbation theory in VASP (21 atoms): 571 s on 16 vCPUs (AMD EPYC).", "LDA relaxation under constant forces in VASP, 2 runs (21 atoms): 350 to 533 s each on 16 vCPUs (AMD EPYC).", "LDA levels on a fine mesh in VASP (21 atoms): 118 s on 16 vCPUs (Intel Xeon).", "HSE06 single point in VASP (21 atoms): 393 s on 32 vCPUs (AMD EPYC).", "dielectric-dependent hybrid single point in VASP (21 atoms): 363 s on 32 vCPUs (AMD EPYC).", "r²SCAN+rVV10 permittivity and Born charges in finite fields in VASP (21 atoms): 2,081 s on 32 vCPUs (Intel Xeon)."]}